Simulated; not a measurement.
{"title": "The resistivity that dilute Bi adds to Al", "method": "Plane-wave PAW DFT in our DFT code, at 570 eV with a Fermi–Dirac smearing of 0.1 eV. In a small cell of 64 sites, r²SCAN relaxed each defect from one or more shaken starts with no symmetry, and the lowest end was searched for lower electronic and magnetic states in each functional but LAK, which is run without spin, and only where r²SCAN finds no moment. A moment that gains under 0.01 eV is dropped. That form, and up to two within 0.2 eV of it, were then relaxed with their symmetry held in a large cell of 216 sites at the crystal's own lattice, which chose between them. The resistivity is that of a lone defect in the infinite metal, to all orders in the large cell's self-consistent potential (on 4×4×4 k-points), and is averaged over its equivalent sites and orientations. One at.% is one defect for each 100 of the crystal's atoms. PBEsol, RPBE and LAK take the same structure, scaled to their own volume of the crystal. It's the cold, dilute limit, with no phonons, clusters or Kondo effect, and with no spin–orbit coupling unless that is named.", "our tests": "In our r²SCAN tests on about ten symmetric defects in six good metals, a denser mesh or a smearing of 0.04 eV changed the resistivity by at most 2%, and a cell of half the size by at most 4% (or 5% for one very weak scatterer). On 28 impurities' places, about twice as many fresh starts of the same kinds found nothing lower by more than about 0.01 eV, but other kinds of start often did. The functionals' spread is no bound on the error. Where H, B, C, N, O, F, P, S, Cl or Ar stands for a host atom, it was also searched from farther off that site. That found a lower form or pair at about one site in five, as their records say. Other guests had that search only in a few roomy hosts. About 600 of the searched sites also had a wider search in VASP, which led to a still lower form or pair at about 4% of them, so some of the rest probably have one too.", "lab check": "This method passed its lab check on elemental metals. The main method differed from the measured residual resistivities of 67 solutes and vacancies, in 12 elemental metals, by 30% on average, where our limit for passing is 35%. The 6 vacancies were off by a factor of 1.6 on average (5 too high), and the 12 solutes in cobalt by a factor of 1.6 on average (11 too low). The worst was a magnetic solute, too low by a factor of 4.9 in r²SCAN, but within a quarter in three other functionals. The main method differed from 6 less certain values, among them Ru's only two, by a factor of 2.3 on average. We found no measurement for Rh, Ir or a compound.", "host": {"formula": "Al", "structure": "fcc", "space group": "Fm-3m (225)", "a, b and c in r²SCAN, Å": [3.995, 3.995, 3.995]}, "defects": [{"defect": "Bi on the Al site", "the added resistivity in the dilute limit, in µΩ·cm per at.%, as a mean over directions": {"r²SCAN": 1.54, "PBEsol": 1.31, "RPBE": 1.31, "LAK": 1.57}, "the methods' range, as % of their mean": 18, "that resistivity from the small cell, in r²SCAN": {"relaxed": 1.5, "with the host's atoms left on their sites": 1.42, "relaxed, with spin–orbit coupling": 1.66}, "the relaxed defect, in r²SCAN": {"nearest atoms' distances from it, Å (and those of their sites in the perfect crystal)": ["12 Al at 2.96 (2.83)"], "largest move of a host atom, Å": 0.14, "swelling of the crystal at a fixed number of sites, Å³, from the stress": 20.2}, "search": {"starts": 1}}], "series": ["The resistivity of Bi in place of an atom in conductors for wiring", "The resistivity of foreign atoms on the Al site of Al"], "structures, in r²SCAN": {"crystal": {"primitive vectors, Å": [[0.0, 1.9977, 1.9977], [1.9977, 0.0, 1.9977], [1.9977, 1.9977, 0.0]], "atoms, Å": ["Al 0 0 0"], "supercell, in primitive vectors": [[6, 0, 0], [0, 6, 0], [0, 0, 6]]}, "Bi on the Al site": {"place in the crystal, Å": [0.0, 0.0, 0.0], "nearest atoms, from there": ["Bi 0 0 0", "Al 2.095 2.095 0", "Al -2.095 -2.095 0", "Al 2.095 0 2.095", "Al 0 -2.095 2.095", "Al -2.095 0 -2.095", "Al 0 2.095 -2.095", "Al 0 2.095 2.095", "Al -2.095 0 2.095", "Al -2.095 2.095 0", "Al 0 -2.095 -2.095", "Al 2.095 0 -2.095", "Al 2.095 -2.095 0", "Al 0 0 3.986", "Al 0 3.986 0", "Al -3.986 0 0", "Al 3.986 0 0", "Al 0 -3.986 0", "Al 0 0 -3.986"]}}, "run_times": ["r²SCAN relaxation of the perfect crystal in our DFT code (1 atoms): 3 s on 8 vCPUs (AMD EPYC).", "r²SCAN relaxations from several starts, without symmetry, in our DFT code (64 atoms): 131 s on 16 vCPUs (Intel Xeon 6975P-C).", "r²SCAN search for lower electronic states in our DFT code (64 atoms): 72 s on 16 vCPUs (Intel Xeon 6975P-C).", "PBEsol stresses of the perfect crystal, for its volume, in our DFT code (1 atoms): 5 s on 8 vCPUs (AMD EPYC).", "PBEsol search for lower electronic states in our DFT code (64 atoms): 48 s on 16 vCPUs (Intel Xeon 6975P-C).", "RPBE stresses of the perfect crystal, for its volume, in our DFT code (1 atoms): 6 s on 8 vCPUs (AMD EPYC).", "RPBE search for lower electronic states in our DFT code (64 atoms): 64 s on 16 vCPUs (Intel Xeon 6975P-C).", "r²SCAN relaxation in our DFT code (216 atoms): 69 s on 16 vCPUs (AMD EPYC 9755).", "r²SCAN residual resistivity in our DFT code, 3 runs (64 to 216 atoms): 40 to 241 s each on 16 vCPUs (AMD EPYC, Intel Xeon).", "PBEsol residual resistivity in our DFT code (216 atoms): 221 s on 16 vCPUs (Intel Xeon 6975P-C).", "RPBE residual resistivity in our DFT code (216 atoms): 275 s on 16 vCPUs (AMD EPYC 9755).", "LAK stresses of the perfect crystal, for its volume, in our DFT code (1 atoms): 6 s on 8 vCPUs (AMD EPYC).", "LAK residual resistivity in our DFT code (216 atoms): 336 s on 16 vCPUs (Intel Xeon).", "r²SCAN+SOC residual resistivity in our DFT code (64 atoms): 423 s on 16 vCPUs (AMD EPYC).", "r²SCAN single point on the perfect supercell in our DFT code, 2 runs (64 to 216 atoms): 6 to 13 s each on 16 vCPUs (AMD EPYC).", "PBEsol single point on the perfect supercell in our DFT code (216 atoms): 13 s on 16 vCPUs (AMD EPYC).", "RPBE single point on the perfect supercell in our DFT code (216 atoms): 14 s on 16 vCPUs (AMD EPYC).", "r²SCAN stresses of the perfect crystal, for its volume, in our DFT code (1 atoms): 4 s on 8 vCPUs (AMD EPYC)."]}